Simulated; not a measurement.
{"material": "amorphous Si₅₁Y₃₉Ti₁₀ oxynitride with 37% N", "family": "silicate, aluminate and oxynitride glasses", "design": {"Al": 0, "Mg": 0, "Sr": 0, "La": 0, "Y": 39, "Sc": 0, "Ta": 0, "Ti": 10, "nitrogen": 37}, "nominal_atomic_percent": {"Si": 20.21, "Y": 15.46, "Ti": 3.96, "O": 38.03, "N": 22.34}, "method": "A learned potential (a NEP fitted to r²SCAN) cooled 16 melts of about 400 atoms from 3859 K at 7 K/ps in LAMMPS. Anions were kept from pairing in the melts, and any percentage of N in the name is of the anions. The densities and neighbours are the potential's, at 300 K, over the 16 that stayed amorphous. The mean coordination counts the anions around a cation, which lie within 2.1 Å of Si, 2.55 Å of Ti and 3 Å of Y, or 0.1 Å more for nitrogen. The neighbours are counted in the same way. The rest are means over small cells, which the potential quenched faster. r²SCAN in the DFT code relaxed the atoms without spin, in a cell whose volume the potential had set, and HSE06 was run on the result. A gap lies between a cell's highest filled and lowest empty levels at Γ, so tail and defect states count. The formation energy is from the elements' crystals and O₂ and N₂ molecules, with no correction. The quench is many orders of magnitude faster than any real melt's, and the glass has no hydrogen or pores, so a deposited film may be denser or lighter. This composition may crystallise, unmix or lose nitrogen when it is really melted.", "check_against_measurements": {"summary": "This method's density was compared with 56 measurements on bulk silicate, aluminate and oxynitride glasses, of which 23 were new after the potential's last refit. It was 4% low on average and 11% low at worst, in the only glass with Ta, and a change between two glasses was off by 3.7% (root mean square). Only one glass had Ti, and every one with nitrogen also had Mg, Sr, Sc, Y or La. The number density is the same quantity over the known mean mass, so it has the same errors. No deposited film was compared, and nor was any gap, formation energy or coordination number.", "properties": {"density": {"bar": "met", "least_change_taken_as_resolved": "8%"}, "number density": {"bar": "met", "least_change_taken_as_resolved": "8%"}}}, "density_g_per_cm3": {"mean": 3.898, "standard_error": 0.01}, "atoms_per_nm3": {"mean": 76.91, "standard_error": 0.199}, "mean_coordination": {"mean": 5.122, "standard_error": 0.013}, "formation_energy_ev_per_atom": {"mean": -2.551, "standard_error": 0.014}, "r2scan_gap_ev": {"mean": 2.513, "standard_error": 0.066}, "hse06_gap_ev": {"mean": 3.619, "standard_error": 0.077}, "each_glass_density_g_per_cm3": [3.935, 3.863, 3.921, 3.868, 3.963, 3.851, 3.942, 3.877, 3.922, 3.86, 3.889, 3.854, 3.864, 3.952, 3.877, 3.928], "neighbours": {"Si": {"O": {"number": 1.935, "distance_angstrom": 1.658}, "N": {"number": 2.069, "distance_angstrom": 1.725}}, "Ti": {"O": {"number": 2.547, "distance_angstrom": 1.981}, "N": {"number": 2.362, "distance_angstrom": 2.012}}, "Y": {"O": {"number": 4.611, "distance_angstrom": 2.375}, "N": {"number": 2.028, "distance_angstrom": 2.509}}}, "small_cells": {"asked": 6, "relaxed": 6, "with_hse06": 6, "whose_relaxation_ended_early": 0, "with_crystalline_order": 0}, "run_times": ["a learned potential's quench at 7 K/ps in LAMMPS, 4 melts to a run, 4 runs (399 to 401 atoms): 3,948 to 4,021 s each on 4 vCPUs (AMD EPYC).", "a learned potential's quench of 6 small cells in LAMMPS (81 atoms): 210 s on 4 vCPUs (AMD EPYC).", "r²SCAN relaxation, 6 runs (78 to 83 atoms): 50 to 83 s each on 16 vCPUs (Intel Xeon).", "r²SCAN single point, 6 runs (78 to 83 atoms): 6 to 14 s each on 16 vCPUs (Intel Xeon).", "HSE06 single point, 6 runs (78 to 83 atoms): 15 to 43 s each on 16 vCPUs (Intel Xeon)."]}